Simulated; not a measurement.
{"formula": "Ba2AsSe5", "space_group": "Cm", "property": "electric field gradients and quadrupole couplings", "method": {"name": "r²SCAN+rVV10", "program": "dft", "known_error": "In our tests on 74 crystals, 83 quadrupole couplings of various elements lay typically 10% from the measured ones, and within 25% four times in five, though small ones can be far off."}, "notes": ["The gradients are for atoms at rest. Vzz is the tensor's principal value of largest size. A coupling is the size of eQVzz/h, for the isotope's tabulated quadrupole moment Q (Stone, IAEA, INDC(NDS)-0833, 2021). A site's number counts its element's sites in the structure's order."], "caution": "Some of these results are doubtful; see the notes after them.", "structure": {"cell": {"a": 8.379, "b": 10.774, "c": 6.746, "beta": 127.98}, "sites": [["Ba", "4b", 0, 0.244, 0], ["As", "2a", 0.1052, 0, 0.5666], ["Se", "2a", 0.2751, 0, 0.0063], ["Se", "2a", 0.4238, 0, 0.5647], ["Se", "2a", 0.7266, 0, 0.9807], ["Se", "4b", 0.4867, 0.2752, 0.5018]], "relaxed_in": "r²SCAN+rVV10", "starting_structure": "a calculated one from the Alexandria database"}, "values": {"sites": {"Ba": {"Vzz_1e21_V_per_m2": 3.05, "asymmetry": 0.67, "isotope": "137Ba", "quadrupole_coupling_size_MHz": 17.4, "highest_NQR_line_MHz": 9.31}, "As": {"Vzz_1e21_V_per_m2": 9.26, "asymmetry": 0.46, "Vzz_axis": "at 87° to its shortest bond (to Se)", "isotope": "75As", "quadrupole_coupling_size_MHz": 69.6, "highest_NQR_line_MHz": 36.0}, "Se1": {"Vzz_1e21_V_per_m2": 44.0, "asymmetry": 0.16}, "Se2": {"Vzz_1e21_V_per_m2": 32.2, "asymmetry": 0.52}, "Se3": {"Vzz_1e21_V_per_m2": 57.9, "asymmetry": 0.09}, "Se4": {"Vzz_1e21_V_per_m2": 40.5, "asymmetry": 0.11}}}, "ground_state": {"method": "r²SCAN+rVV10", "program": "dft", "energy_above_hull_meV_per_atom": 120, "magnetic_order": "none"}, "notes_on_the_results": {"notes": ["By Löwdin's projections, As's p orbital along the axis of Vzz holds 0.93 electrons, and the two across it 0.99 each on average. These counts move charge from anions to cations, so they compare only between sites with like neighbours, and to about 0.03 electron. In our tests an imbalance of under 0.2 electron followed the gradient poorly.", "At Ba, Se1, Se2, Se3 and Se4, a coarser mesh of k-points may change the gradient by up to a quarter, or by 0.04 × 10²¹ V/m² where it is small."]}, "run_times": {"this_property": ["r²SCAN+rVV10 single point with electric field gradients, 2 runs (8 atoms): 54 s (768 k-points) and 56 s (12×12×12 k-mesh) on 16 vCPUs.", "r²SCAN+rVV10 single point (8 atoms, 384 k-points): 14 s on 16 vCPUs (AMD EPYC).", "Together these used 33 vCPU-minutes."]}}